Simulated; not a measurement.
{"formula": "Zr3Nb2Ge3", "space_group": "P6_3/mcm", "property": "optical response and colour of a metal", "method": {"name": "r²SCAN", "program": "dft", "known_error": "In our tests on 21 metals, its reflectance near 633 nm missed the measured one by 4 percentage points in the median, but by 19 to 28 in copper, TiN and AuAl₂, and in an earlier test by 38 in VN."}, "notes": ["The spectrum is that of independent particles, without local fields or spin–orbit coupling. The free electrons' damping isn't calculated, but taken as 0.1 eV. The transitions between bands are smeared by 0.1 eV, and their lifetimes, which would smooth peaks and dips, are left out.", "A reflectance is a flat surface's at normal incidence, and the colour is that of its mirror reflection in daylight. They and ε are means over polarisations. The film is free-standing and has that mean ε, and the sunlight is AM1.5G. The sphere is far smaller than the wavelength, and a value for a range is a mean over photon energy.", "The lowest plasmon is taken as the first energy at which ε₁ rises through zero with an ε₂ under 2, or under 5 if that zero is sharp. The strongest peak of energy loss can lie far higher. Over 8 eV ε₁ often grazes zero, so the plasmon can be many eV wide, and another zero could have counted. Its energy hasn't been tested against measurement."], "structure": {"cell": {"a": 7.944, "c": 5.446}, "sites": [["Zr", "6g", 0.257, 0, 0.25], ["Nb", "4d", "1/3", "2/3", 0], ["Ge", "6g", 0.6096, 0, 0.25]], "relaxed_in": "r²SCAN", "starting_structure": "a calculated one from the Alexandria database"}, "values": {"unscreened_plasma_energy_of_free_electrons_eV": 2.71, "least_unscreened_plasma_energy_over_polarisations_eV": 2.01, "polarisation_of_plasmon_and_onset": "along c", "lowest_plasmon_eV": 18.7, "interband_onset_eV": null, "reflectance_percent": {"450 nm": 49, "550 nm": 53, "633 nm": 54, "650 nm": 54}, "permittivity_at_633_nm": {"ε1": 3.8, "ε2": 23}, "interband_ε2": {"0.5 eV": 49, "0.75 eV": 33, "1 eV": 23, "1.25 eV": 27, "1.5 eV": 28, "2 eV": 23, "3 eV": 14, "5 eV": 12}, "colour_CIELAB": {"L*": 78, "a*": -1, "b*": 4, "C*": 4}, "sunlight_absorbed_by_an_opaque_piece_percent": 46, "daylight_through_a_10_nm_film_percent": 21, "width_of_hyperbolic_range_eV": 0.0, "absorption_of_a_small_sphere_in_water_um2_per_um3": {"400 to 700 nm": 14, "700 to 1350 nm": 4.3}, "mean_interband_ε2_from_800_to_2500_nm": 30}, "ground_state": {"method": "r²SCAN", "program": "dft", "energy_above_hull_meV_per_atom": 19, "magnetic_order": "none"}, "notes_on_the_results": {"notes": ["The free electrons' plasma energy is 2.71 eV (2.0 across c and 3.7 along c). The plasmon is given for light polarised along c, where the crystal conducts best. That polarisation's ε₁ first rises through zero at 1.10 eV, but with an ε₂ of 23 that is too damped to count as a plasmon. The lowest zero that is sharp, or has little loss, is the plasmon at 18.70 eV.", "For light polarised along c, the ε₂ of the transitions between bands is already over 1 at 0.3 eV, the lowest energy that is looked at, so no onset is given. A clear window, in which it stays under 1 just above the plasmon, is looked for only where the plasmon lies under 5 eV.", "The absorption of a small sphere of it in water has no strong, clear peak between 0.5 and 5 eV, but rises to 38 μm² per μm³ by 5 eV. The sphere's plasmon needs ε₁ near −3.5 and a small ε₂.", "From 4.91 eV to 5.98 eV, ε₁ is negative for one polarisation and positive for another, and that is the widest of several such stretches. But to count as hyperbolic it has to be larger in size than ε₂ in both, and no such range is 0.05 eV wide. Within that stretch it comes nearest at 5.18 eV, where ε is 1.7 + 12i across c and −1.7 + 12i along c."]}, "run_times": {"this_property": ["r²SCAN single point with independent-particle optics (16 atoms, 288 k-points, 243 bands, k·p interpolation between the k-points): 3.5 min on 4 vCPUs (AMD EPYC)."]}}